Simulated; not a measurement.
{"formula": "AgPtTeO6", "space_group": "C2/c", "property": "refractive index and optical absorption", "method": {"name": "r²SCAN by independent particles, moved to HSE06's gap, without excitons, local fields, phonons or spin–orbit coupling", "program": "dft", "known_error": "We have no test on magnets, and in our tests on 54 other crystals with direct gaps over 1.2 eV, it missed the refractive index measured below the gap by 3% on average."}, "notes": ["The onsets share the error of HSE06's gap. We have no test on such magnets, and in our tests on 44 magnetic insulators of 3d metals HSE06 missed the measured gap by 0.7 eV on average.", "Coordinates of k are in the reciprocal axes of the conventional cell.", "The remaining notes are on the crystal's structure and ground state.", "r²SCAN can choose the wrong magnetic order, or give one to a crystal that really has none."], "caution": "Some of these results are doubtful; see the notes after them.", "values": {"refractive_index_at_long_wavelengths": 3.07, "electronic_permittivity": 9.41, "refractive_index_at_589_nm": 1.69, "refractive_index_at_589_nm_by_polarisation": {"at 26° from c": 1.34, "along b": 2.23, "at 20° from a": 1.68}, "birefringence_at_long_wavelengths": 0.701, "birefringence_at_589_nm": 0.898, "abbe_number": null, "onset_of_direct_absorption_at_1_per_μm_eV": 1.36, "onset_above_band_gap_eV": 0.09, "onset_of_direct_absorption_at_10_per_μm_eV": 1.43, "direct_absorption_at_589_nm_per_μm": 46, "efficiency_of_an_ideal_solar_cell_0.5_μm_thick_by_direct_absorption_percent": 30.8}, "structure": {"cell": {"a": 5.298, "b": 8.891, "c": 9.653, "beta": 95.99}, "sites": [["Ag", "4a", 0, 0, 0], ["Pt", "4e", 0, 0.3301, 0.25], ["Te", "4e", 0, 0.6638, 0.25], ["O", "8f", 0.118, 0.4991, 0.6407], ["O", "8f", 0.1608, 0.1855, 0.6392], ["O", "8f", 0.1728, 0.1797, 0.1353]], "relaxed_in": "r²SCAN", "starting_structure": "a calculated one from the Alexandria database"}, "ground_state": {"method": "r²SCAN", "program": "dft", "energy_above_hull_meV_per_atom": 0, "magnetic_order": "antiferromagnetic"}, "notes_on_the_results": {"notes": ["Every transition is moved up by 1.10 eV, which makes the least direct gap 1.36 eV, as in HSE06. The band gap in HSE06 is 1.28 eV, and without phonons nothing is absorbed between the two.", "The transition across r²SCAN's least direct gap, at the zone-boundary point k = (0, 1, 0.5), is weak: its Kane energy 2|p|²/m is 0.15 eV, as a mean over polarisations. That is summed over the 2 transitions within about 0.03 eV of the lowest. No transition at that point up to 3.0 eV higher has a mean Kane energy of 1 eV. But absorption is strong just above that gap, so the transition across the least direct gap doesn't describe the edge.", "Up to 8 eV, the mean ε₂, smoothed, has peaks of 16 at 1.6 eV, 5.6 at 4.5 eV and 5.1 at 7.4 eV.", "Light of 589 nm lies above the direct gap, so the index there is the real part of a complex one, which we haven't tested and which can change fast with the wavelength. The mean index doesn't rise from 656 nm to 486, where it is 3.07 and 1.57, so it has no Abbe number.", "Sunlight (AM1.5G) offers 36.5 mA/cm² above the band gap of 1.28 eV, of which a film 500 nm thick on a mirror, with no reflection at its front, absorbs 34.2 by direct transitions. With only the radiative loss of a perfect absorber with that gap, a film's efficiency would be 30.8%. That is as uncertain as the absorption near the edge.", "The shift exceeds the gap that it corrects, so the strength of the absorption near the edge is uncertain. Where that absorption is strong, the index is uncertain too, even at long wavelengths. In a magnet one shift for all transitions is crude, and those within an ion's own shell, which colour many such crystals, are missing. If p, d or f levels of Pt and Te form a band edge, spin–orbit coupling mixes them, which can brighten a weak or forbidden transition, though not one that parity forbids.", "The remaining notes are on the crystal's structure and ground state.", "The crystal's relaxation began in space group P-31c with 18 atoms in the primitive cell, and didn't keep that symmetry.", "Without a U, the gap in r²SCAN of a compound with moments on an open d shell can be several times too narrow."]}, "run_times": {"this_property": ["HSE06 single point with band energies (18 atoms, 32 k-points, bands at 7 k-points, spin-polarised): 70 s on 16 vCPUs (AMD EPYC).", "r²SCAN single point with independent-particle optics, 2 runs (18 atoms, 180 k-points, spin-polarised): 76 s (1 k-point for the optics, 31 empty bands) and 18 min (61 empty bands) on 16 vCPUs (AMD EPYC).", "Together these used 5.5 vCPU-hours."]}}